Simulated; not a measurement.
{"formula": "Mg3CdO4", "space_group": "Pmn2_1", "property": "pair of antisites", "of": {"defect": "Cd and Mg on each other's sites", "charge": 0}, "method": {"name": "r²SCAN supercell, relaxed in a fixed cell", "program": "dft", "known_error": "It wasn't checked against measurement; in our tests larger cells changed it by up to 0.52 eV, and may change it by more where the two atoms aren't neighbours or leave their sites."}, "notes": ["Two nearby atoms of unlike elements, from among Cd and Mg, were exchanged in a supercell of 64 atoms that repeats every 10.3 Å, and all atoms were relaxed in the fixed cell.", "Only the neutral defect was calculated, though in a crystal with a gap a charged one may cost less.", "An element's sites are numbered in the order in which the structure lists them.", "The remaining notes are on the crystal's structure and ground state.", "The gap in r²SCAN is typically 20 to 30% too narrow, by our tests."], "caution": "The crystal's structure or ground state is in some doubt; see the notes after the results.", "values": {"energy_to_exchange_two_nearby_atoms_eV": 0.17}, "structure": {"cell": {"a": 6.705, "b": 5.798, "c": 5.269}, "sites": [["Mg", "2a", 0, 0.1748, 0], ["Mg", "4b", 0.2488, 0.6642, 0.0006], ["Cd", "2a", 0, 0.8355, 0.5057], ["O", "2a", 0, 0.1978, 0.6256], ["O", "2a", 0, 0.8402, 0.0797], ["O", "4b", 0.2311, 0.3457, 0.127]], "relaxed_in": "r²SCAN", "starting_structure": "a calculated one from the Alexandria database"}, "ground_state": {"method": "r²SCAN", "program": "dft", "energy_above_hull_meV_per_atom": 106, "magnetic_order": "none"}, "notes_on_the_results": {"notes": ["The cheapest pair is Cd–Mg2 (3.35 Å), whose exchange takes 0.17 eV.", "The mean distance to the atoms that were nearest to each site goes from 2.20 to 2.00 Å with Mg on Cd's site (4 O) and from 1.98 to 2.18 Å with Cd on Mg2's site (4 O). The only distance that shortens by 0.4 Å or more, to under 3.6 Å, is O–O, from 3.63 to 3.20 Å.", "The crystal's gap in r²SCAN is 2.77 eV, and the swap leaves no level deep in it, and no free electrons or holes.", "A learned potential (PET-OMat) gave DFT its first guesses, and found no other low minimum by pushing the atoms around this pair, leaving aside any in which it goes back. Also relaxed: Cd–Mg2 (3.29 Å), 0.04 eV higher; Cd–Mg2 (3.25 Å), 0.04 eV higher; Cd–Mg1 (3.35 Å), 0.12 eV higher; Cd–Mg1 (3.31 Å), 0.15 eV higher; Cd–Mg1 (3.26 Å), 0.17 eV higher.", "The remaining notes are on the crystal's structure and ground state.", "Another structure of this formula, one built by analogy with a form of Ca₃CdO₄, in space group Cmmm, lies 29 meV per atom below the crystal."]}, "run_times": {"this_property": ["The learned potential PET-OMat, relaxations of a supercell with an antisite pair (64 atoms, 6 defect positions): 23 s on 16 vCPUs (AMD EPYC).", "r²SCAN relaxation in a fixed cell, 7 runs (64 atoms, 2×2×2 k-mesh, 4 steps): 11 to 30 s each on 16 vCPUs, summing to 2.4 min.", "r²SCAN single point, 16 runs (64 atoms): from 17 s to 92 s (both of those: 2×2×2 k-mesh, spin-polarised) on 16 vCPUs, summing to 8.8 min.", "r²SCAN single point, 2 runs (16 atoms): 7 s (32 k-points) and 14 s (108 k-points) on 4 vCPUs (Intel Xeon).", "Together these used 3.1 vCPU-hours.", "Its runs, timed or not, include those on the perfect crystal."]}}